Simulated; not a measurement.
{"material": "amorphous SiO₂/largely crystalline HfO₂ with an oxide layer of 75% Al and 25% Y", "family": "dipole layers between amorphous silica and largely crystalline hafnia", "design": {"dopant": "Al", "codopant": "Y", "share": 25}, "added_cations_1e14_per_cm2": {"Al": 5.44, "Y": 1.81}, "method": "Learned potentials made this structure. NEP89 quenched the two films, and PET-MAD relaxed them, and then, with every mass set to 25 u, melted the middle of the stack at 5000 K, held it at 3200 K for 4.5 ps, cooled it to 1400 K in 9 ps and then to 100 K, and relaxed it. r²SCAN at 500 eV (PAW, Γ point, dipole correction) then relaxed it for up to 12 steps, towards 0.12 eV/Å. Atoms tagged 0 stayed where the potentials put them, and those tagged 2 moved as one body. The undoped stacks' and crystalline oxides' values were calculated beforehand in the DFT code, with the same PAW files. A threshold shift is the vacuum step of a blank, which is the same stack with a layer of HfO₂, less this stack's.", "check_against_measurements": "This method missed its check: for six elements, differences between mean shifts were 0.32 V off, where 0.25 was allowed and predicting no change gives 0.44. That supports a large change's direction, and not its size. The other quantities are unchecked. Measured with Al alone, in other stacks: +40 mV for each 10¹⁴/cm² (Suarez-Segovia et al., IEEE Electron Device Letters), and +0.12 V for 0.56 nm of its oxide (Zheng et al., IEEE Transactions on Electron Devices, 2022). Measured with Y alone, in other stacks: −0.14 V for 0.1 nm of its oxide, and −0.22 V for 0.7 nm (Zheng et al., IEEE Transactions on Electron Devices, 2022).", "limits": "There is no silicon channel, gate metal or fixed charge, and the layer was put at the interface by hand. The potentials have no explicit long-range electrostatics. PET-MAD's energies favour large dipoles more than r²SCAN's do, so it probably exaggerates differences between layers. The slab's free faces can set its gap. The melt's height is fixed by an assumed volume for each oxide, which the added thickness mostly repeats.", "note": "This is one small glass. Its step scatters from glass to glass by 0.6 to 1.2 V, depending on the layer, so only the mean of many is a prediction. A state's shares are as the DFT code divides it among the atoms, and another division would give other shares.", "zero_of_the_shifts": "The blank only adds HfO₂ to HfO₂, which should shift nothing, yet its vacuum step lies 0.26 ± 0.05 V from that of the stack with no layer, for an unknown cause. So the zero of these shifts is unsure by about that much, and those from the blank were mostly more negative than the measured ones. This layer's mean shift is negative from the blank and positive from the stack with no layer, so the calculation doesn't show which way it moves a threshold.", "threshold_shift_of_all_cells_V": {"mean": -0.074, "standard_error": 0.081, "cells": 128, "mean_from_the_stack_with_no_layer": 0.19}, "r2SCAN": {"vacuum_step_hafnia_less_silica_eV": -2.173, "slab_gap_eV": 3.899, "highest_filled_state_shares": {"O": 0.95, "Si": 0.02, "Hf": 0.01, "Al": 0.02, "Y": 0.0}, "lowest_empty_state_shares": {"O": 0.39, "Si": 0.0, "Hf": 0.61, "Al": 0.0, "Y": 0.0}, "threshold_shift_V": 1.289, "largest_force_left_eV_per_angstrom": 0.299, "dopants": {"Al": {"effective_coordination_number": 4.05, "oxygen_bond_angstrom": 1.786, "share_of_its_oxygens_on_Si": 0.23, "share_of_its_oxygens_on_Hf": 0.82}, "Y": {"effective_coordination_number": 5.16, "oxygen_bond_angstrom": 2.271, "share_of_its_oxygens_on_Si": 0.33, "share_of_its_oxygens_on_Hf": 0.78}}, "Si_O_Si_bridges": 44, "oxygens_on_one_Si": 8, "O_O_bonds": 0}, "structure_from_the_learned_potentials": {"cell_angstrom": [10.5, 10.5, 29.0], "elements": "O Si O O O O Si O O O Si O O Si O O Si Si Si O O Si O O O Si Si O Si O O O Si O O Si Si O O Si O Si O Si O O O O Si Si O O Si O O Si O O Si O O O O O O O Si O O O Si O O O Hf O O O O O Hf O O Hf O O Hf O O O Hf O O O Hf O O O Hf O Hf O O O O O O O O O O O Hf O O Hf Hf Hf O O Hf O O Hf Hf Hf Hf Hf Hf Hf O O O Hf Hf Hf O O O O O O Hf O Al O O Al O O O O Al O Al Al O Al O Y O O O Y", "tags": "01001000101100110111010010110011010010011000100000010010000101110110111111221222111211221221211221211122211212222211212222212122211111112111121211111111111111111111", "positions_angstrom": [[7.891, 5.193, 6.547], [9.323, 1.845, 10.563], [6.822, 0.282, 8.276], [1.609, 0.13, 8.227], [1.622, 1.979, 10.498], [0.536, 1.276, 6.105], [8.693, 3.921, 7.211], [8.406, 7.182, 8.248], [3.259, 2.742, 12.461], [0.491, 7.145, 8.14], [8.751, 4.726, 10.329], [7.789, 1.769, 10.084], [2.058, 3.404, 5.597], [9.74, 7.282, 9.186], [9.655, 6.104, 10.335], [7.083, 9.072, 10.27], [4.563, 2.6, 8.485], [3.587, 9.349, 10.815], [1.981, 8.53, 12.977], [7.26, 5.102, 10.912], [5.439, 8.671, 7.98], [9.917, 9.432, 11.368], [3.94, 5.146, 5.458], [1.858, 6.798, 5.867], [2.621, 5.811, 10.383], [4.308, 0.776, 6.156], [5.963, 6.034, 11.382], [9.133, 5.636, 14.596], [6.03, 9.64, 9.13], [7.02, 7.79, 6.074], [6.621, 9.936, 12.899], [7.172, 1.243, 14.925], [7.302, 1.797, 8.542], [9.906, 8.75, 9.885], [4.41, 7.724, 5.712], [0.564, 7.515, 6.544], [7.195, 8.813, 11.897], [9.622, 7.086, 5.916], [4.414, 2.258, 5.408], [3.092, 1.835, 11.154], [9.682, 0.558, 11.501], [1.221, 1.483, 9.029], [6.127, 2.892, 8.583], [3.434, 6.524, 6.194], [6.55, 9.316, 15.526], [3.928, 3.719, 7.531], [5.436, 10.142, 5.799], [4.317, 1.161, 7.748], [8.194, 6.815, 6.667], [3.628, 3.622, 5.942], [8.135, 2.38, 7.258], [3.404, 8.385, 12.158], [0.884, 2.815, 6.526], [3.536, 6.479, 7.804], [10.103, 1.493, 9.184], [1.424, 10.497, 6.605], [8.848, 4.271, 8.771], [2.868, 0.084, 5.869], [5.616, 8.594, 6.363], [9.433, 3.415, 11.118], [0.703, 9.109, 6.286], [6.528, 7.358, 12.152], [1.67, 7.081, 13.648], [4.871, 10.065, 10.151], [10.112, 3.799, 6.437], [4.063, 2.432, 10.01], [3.557, 6.724, 9.43], [1.507, 2.741, 8.042], [5.088, 6.478, 10.063], [8.781, 8.696, 12.235], [6.299, 10.475, 14.445], [3.11, 8.309, 9.661], [4.738, 0.355, 14.375], [6.684, 0.776, 19.886], [10.153, 0.635, 22.063], [8.405, 10.019, 21.776], [10.001, 0.772, 19.918], [6.653, 9.697, 23.588], [8.404, 7.295, 21.584], [8.4, 2.045, 21.576], [6.426, 4.513, 18.112], [2.105, 9.48, 14.284], [1.143, 0.204, 17.958], [4.902, 8.549, 23.165], [10.29, 5.974, 19.795], [1.766, 7.118, 17.585], [1.402, 8.551, 23.168], [1.401, 4.772, 21.778], [3.163, 9.494, 16.515], [4.902, 10.02, 21.773], [8.402, 3.296, 23.162], [5.4, 8.834, 18.132], [8.403, 4.77, 21.776], [7.788, 2.982, 17.511], [8.553, 7.164, 19.491], [3.153, 2.004, 23.532], [3.157, 7.255, 23.541], [0.012, 5.162, 16.78], [6.652, 5.884, 22.067], [1.294, 3.984, 13.659], [10.354, 4.181, 15.012], [3.014, 0.238, 11.456], [4.9, 4.772, 21.777], [6.649, 7.256, 23.536], [6.651, 2.004, 23.53], [3.11, 6.224, 19.953], [6.778, 3.34, 19.753], [4.898, 7.296, 21.581], [3.797, 6.972, 15.316], [4.9, 2.046, 21.576], [10.149, 2.003, 23.535], [1.402, 10.021, 21.775], [3.152, 0.635, 22.061], [1.399, 7.298, 21.586], [6.673, 6.407, 19.942], [8.341, 1.972, 19.306], [8.404, 8.548, 23.167], [3.786, 2.923, 16.795], [3.151, 9.697, 23.588], [1.399, 2.048, 21.578], [4.901, 3.296, 23.162], [10.154, 9.695, 23.592], [10.15, 7.253, 23.544], [1.62, 7.56, 19.469], [10.152, 5.886, 22.07], [1.296, 1.754, 19.228], [1.4, 3.298, 23.164], [6.654, 0.633, 22.06], [3.151, 5.886, 22.069], [9.968, 9.713, 17.777], [3.542, 4.099, 15.028], [3.169, 1.072, 19.94], [5.227, 6.171, 17.824], [5.064, 1.966, 19.547], [4.791, 7.244, 19.378], [2.182, 7.826, 15.802], [6.651, 4.444, 23.59], [10.205, 8.489, 19.374], [10.118, 3.174, 19.114], [4.482, 1.093, 17.695], [8.101, 8.259, 17.838], [10.151, 4.444, 23.592], [9.01, 6.708, 16.237], [3.15, 4.444, 23.592], [6.534, 8.28, 16.871], [8.653, 0.674, 17.518], [2.635, 1.702, 15.32], [10.046, 4.759, 18.453], [2.1, 2.958, 17.852], [4.997, 5.385, 12.555], [8.442, 5.617, 18.091], [10.26, 8.339, 16.229], [8.178, 1.84, 16.194], [7.025, 6.777, 15.966], [2.656, 2.93, 14.086], [3.93, 9.899, 18.054], [4.566, 3.628, 18.594], [3.237, 0.078, 15.105], [5.66, 3.905, 16.352], [2.732, 5.417, 12.44], [9.574, 2.517, 15.4], [3.203, 8.799, 19.308], [0.862, 9.079, 11.982], [5.311, 5.57, 14.985]]}, "structure_after_r2SCAN": {"cell_angstrom": [10.5, 10.5, 29.0], "elements": "O Si O O O O Si O O O Si O O Si O O Si Si Si O O Si O O O Si Si O Si O O O Si O O Si Si O O Si O Si O Si O O O O Si Si O O Si O O Si O O Si O O O O O O O Si O O O Si O O O Hf O O O O O Hf O O Hf O O Hf O O O Hf O O O Hf O O O Hf O Hf O O O O O O O O O O O Hf O O Hf Hf Hf O O Hf O O Hf Hf Hf Hf Hf Hf Hf O O O Hf Hf Hf O O O O O O Hf O Al O O Al O O O O Al O Al Al O Al O Y O O O Y", "tags": "01001000101100110111010010110011010010011000100000010010000101110110111111221222111211221221211221211122211212222211212222212122211111112111121211111111111111111111", "positions_angstrom": [[7.891, 5.193, 6.547], [9.327, 1.846, 10.557], [6.822, 0.282, 8.276], [1.609, 0.13, 8.227], [1.617, 2.017, 10.497], [0.536, 1.276, 6.105], [8.693, 3.921, 7.211], [8.406, 7.182, 8.248], [3.5, 2.395, 12.445], [0.491, 7.145, 8.14], [8.816, 4.714, 10.316], [7.798, 1.81, 10.079], [2.058, 3.404, 5.597], [9.74, 7.282, 9.186], [9.684, 6.109, 10.336], [7.106, 9.002, 10.196], [4.563, 2.6, 8.485], [3.581, 9.27, 10.736], [1.895, 8.515, 12.851], [7.316, 5.01, 10.846], [5.439, 8.671, 7.98], [9.853, 9.445, 11.324], [3.94, 5.146, 5.458], [1.858, 6.798, 5.867], [2.706, 5.777, 10.418], [4.308, 0.776, 6.156], [6.028, 5.923, 11.274], [9.143, 5.364, 14.009], [6.03, 9.64, 9.13], [7.02, 7.79, 6.074], [6.465, 9.806, 12.729], [7.195, 1.041, 14.671], [7.302, 1.797, 8.542], [9.845, 8.768, 9.846], [4.41, 7.724, 5.712], [0.564, 7.515, 6.544], [7.173, 8.714, 11.805], [9.622, 7.086, 5.916], [4.414, 2.258, 5.408], [3.1, 1.723, 11.085], [9.636, 0.561, 11.501], [1.221, 1.483, 9.029], [6.127, 2.892, 8.583], [3.434, 6.524, 6.194], [6.444, 9.156, 15.334], [3.928, 3.719, 7.531], [5.436, 10.142, 5.799], [4.317, 1.161, 7.748], [8.194, 6.815, 6.667], [3.628, 3.622, 5.942], [8.135, 2.38, 7.258], [3.345, 8.318, 12.083], [0.884, 2.815, 6.526], [3.536, 6.479, 7.804], [10.103, 1.486, 9.183], [1.424, 10.497, 6.605], [8.848, 4.271, 8.771], [2.868, 0.084, 5.869], [5.616, 8.594, 6.363], [9.489, 3.41, 11.142], [0.703, 9.109, 6.286], [6.579, 7.238, 12.06], [1.496, 7.064, 13.471], [4.899, 10.024, 10.189], [10.112, 3.799, 6.437], [4.052, 2.39, 9.977], [3.6, 6.653, 9.416], [1.507, 2.741, 8.042], [5.159, 6.401, 9.972], [8.747, 8.694, 12.218], [6.22, 10.331, 14.271], [3.161, 8.244, 9.58], [4.689, 0.299, 14.262], [7.021, 0.237, 19.345], [10.473, -0.02, 21.506], [8.726, 9.364, 21.219], [10.273, 0.142, 19.348], [6.974, 9.042, 23.031], [8.724, 6.641, 21.027], [8.721, 1.391, 21.02], [6.788, 4.121, 17.699], [2.089, 9.392, 14.186], [1.375, -0.1, 17.347], [5.223, 7.895, 22.608], [10.539, 5.344, 19.198], [2.022, 6.398, 17.017], [1.722, 7.896, 22.612], [1.722, 4.118, 21.222], [3.384, 9.092, 16.285], [5.222, 9.365, 21.217], [8.722, 2.642, 22.606], [5.611, 8.485, 17.929], [8.724, 4.116, 21.22], [8.292, 2.727, 17.062], [8.865, 6.688, 18.964], [3.474, 1.349, 22.975], [3.478, 6.601, 22.984], [0.122, 4.597, 16.091], [6.973, 5.23, 21.511], [1.551, 3.866, 13.374], [10.319, 3.828, 14.274], [2.87, 0.121, 11.236], [5.221, 4.117, 21.22], [6.97, 6.602, 22.979], [6.972, 1.35, 22.974], [3.441, 5.554, 19.409], [7.145, 2.793, 19.262], [5.219, 6.642, 21.024], [3.786, 6.618, 14.577], [5.221, 1.391, 21.02], [10.469, 1.348, 22.978], [1.722, 9.366, 21.219], [3.472, -0.02, 21.505], [1.72, 6.644, 21.029], [6.964, 5.75, 19.366], [8.674, 1.472, 18.791], [8.724, 7.894, 22.61], [4.108, 2.64, 16.469], [3.472, 9.042, 23.032], [1.719, 1.393, 21.022], [5.221, 2.642, 22.606], [10.474, 9.041, 23.035], [10.47, 6.599, 22.988], [1.864, 6.78, 18.905], [10.472, 5.232, 21.514], [1.608, 1.294, 18.745], [1.721, 2.644, 22.608], [6.975, -0.021, 21.504], [3.472, 5.232, 21.512], [10.22, 9.349, 17.448], [3.762, 3.887, 14.88], [3.548, 0.26, 19.317], [5.546, 5.861, 17.2], [5.45, 1.478, 19.015], [5.032, 6.732, 18.872], [2.321, 7.531, 15.452], [6.972, 3.79, 23.033], [10.568, 7.906, 18.873], [10.439, 2.646, 18.614], [4.779, 0.745, 17.214], [8.318, 7.987, 17.529], [10.472, 3.789, 23.036], [9.215, 6.393, 15.66], [3.471, 3.79, 23.035], [6.749, 8.061, 16.586], [8.902, 0.298, 17.004], [2.662, 1.561, 15.21], [10.203, 4.173, 17.77], [2.526, 2.64, 17.728], [5.126, 5.207, 12.426], [8.716, 5.288, 17.469], [10.545, 7.957, 15.91], [8.444, 1.517, 15.725], [7.285, 6.702, 15.493], [2.818, 2.766, 13.949], [4.081, 9.527, 17.877], [4.973, 3.261, 18.242], [3.238, -0.096, 15.061], [6.027, 3.558, 15.956], [2.912, 5.537, 12.516], [9.733, 2.084, 14.715], [3.346, 8.118, 18.854], [0.81, 9.109, 11.881], [5.521, 5.369, 14.765]]}, "run_times": ["melt and quench of 2 cells with the learned potential PET-MAD, 64 runs (164 atoms): 2,008 to 5,995 s each on 4 vCPUs (AMD EPYC, Intel Xeon).", "r²SCAN relaxation, 128 runs (164 atoms): 88 to 833 s each on 16 vCPUs (AMD EPYC, Intel Xeon).", "HSE06 single point, 4 runs (164 atoms): 411 to 614 s each on 16 vCPUs (AMD EPYC)."]}